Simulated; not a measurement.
{"material": "amorphous SiO₂/largely crystalline HfO₂ with an oxide layer of 75% Sr and 25% Mg", "family": "dipole layers between amorphous silica and largely crystalline hafnia", "design": {"dopant": "Mg", "codopant": "Sr", "share": 75}, "added_cations_1e14_per_cm2": {"Mg": 1.81, "Sr": 5.44}, "method": "Learned potentials made this structure. NEP89 quenched the two films, and PET-MAD relaxed them, and then, with every mass set to 25 u, melted the middle of the stack at 5000 K, held it at 3200 K for 4.5 ps, cooled it to 1400 K in 9 ps and then to 100 K, and relaxed it. r²SCAN at 500 eV (PAW, Γ point, dipole correction) then relaxed it for up to 12 steps, towards 0.12 eV/Å. Atoms tagged 0 stayed where the potentials put them, and those tagged 2 moved as one body. The undoped stacks' and crystalline oxides' values were calculated beforehand in the DFT code, with the same PAW files. A threshold shift is the vacuum step of a blank, which is the same stack with a layer of HfO₂, less this stack's.", "check_against_measurements": "This method missed its check: for six elements, differences between mean shifts were 0.32 V off, where 0.25 was allowed and predicting no change gives 0.44. That supports a large change's direction, and not its size. The other quantities are unchecked. Measured with Sr alone, in other stacks: the most negative of five caps of unknown dose (Kirsch et al., Applied Physics Letters, 2008), whose shifts were 0.25 to 0.6 V in size (Sivasubramani et al., VLSI Symposium 2007).", "limits": "There is no silicon channel, gate metal or fixed charge, and the layer was put at the interface by hand. The potentials have no explicit long-range electrostatics. PET-MAD's energies favour large dipoles more than r²SCAN's do, so it probably exaggerates differences between layers. The slab's free faces can set its gap. The melt's height is fixed by an assumed volume for each oxide, which the added thickness mostly repeats.", "note": "This is one small glass. Its step scatters from glass to glass by 0.6 to 1.2 V, depending on the layer, so only the mean of many is a prediction. A state's shares are as the DFT code divides it among the atoms, and another division would give other shares.", "zero_of_the_shifts": "The blank only adds HfO₂ to HfO₂, which should shift nothing, yet its vacuum step lies 0.26 ± 0.05 V from that of the stack with no layer, for an unknown cause. So the zero of these shifts is unsure by about that much, and those from the blank were mostly more negative than the measured ones.", "threshold_shift_of_all_cells_V": {"mean": -1.016, "standard_error": 0.078, "cells": 127, "mean_from_the_stack_with_no_layer": -0.744}, "r2SCAN": {"vacuum_step_hafnia_less_silica_eV": -0.474, "slab_gap_eV": 4.015, "highest_filled_state_shares": {"O": 0.95, "Si": 0.0, "Hf": 0.04, "Sr": 0.01, "Mg": 0.0}, "lowest_empty_state_shares": {"O": 0.65, "Si": 0.17, "Hf": 0.07, "Sr": 0.1, "Mg": 0.0}, "threshold_shift_V": -0.552, "largest_force_left_eV_per_angstrom": 0.079, "dopants": {"Mg": {"effective_coordination_number": 4.81, "oxygen_bond_angstrom": 2.022, "share_of_its_oxygens_on_Si": 0.09, "share_of_its_oxygens_on_Hf": 0.91}, "Sr": {"effective_coordination_number": 5.0, "oxygen_bond_angstrom": 2.544, "share_of_its_oxygens_on_Si": 0.46, "share_of_its_oxygens_on_Hf": 0.58}}, "Si_O_Si_bridges": 43, "oxygens_on_one_Si": 10, "O_O_bonds": 0}, "structure_from_the_learned_potentials": {"cell_angstrom": [10.5, 10.5, 29.0], "elements": "O Si O Si O O O O O O Si O Si O O O O Si O Si O O O Si O O Si O O O O Si Si Si O O Si O Si O O O O O O O Si Si Si O Si O Si Si O Si O O O O Si O Si Si O O O O O O Si O O Hf O O O O O O O Hf O O Hf O O Hf Hf Hf Hf O O O O O Hf O O O O O Hf O Hf Hf Hf O Hf O Hf Hf O O O Hf O Hf Hf O O O O Hf O O O O O O Hf O O Hf O O Hf O O Hf Hf O O O O Sr O Sr Sr O Sr O Mg O O Sr O Sr Mg O", "tags": "1000110001011011010110111001100111110001110011100010011110000100000001001121121222111222111222112121122121211221121121122122122221122211211222111111111111111111", "positions_angstrom": [[1.411, 3.721, 9.693], [8.499, 0.38, 6.479], [6.005, 5.307, 8.071], [9.253, 5.872, 7.014], [5.964, 1.735, 11.932], [6.759, 3.613, 10.163], [2.183, 1.842, 8.26], [8.112, 10.235, 7.922], [0.698, 2.908, 6.339], [6.053, 9.021, 9.306], [9.8, 2.844, 7.186], [7.354, 7.287, 10.581], [1.03, 2.171, 9.322], [5.594, 0.103, 7.453], [3.684, 0.476, 11.954], [8.583, 2.067, 11.392], [1.512, 9.627, 7.928], [6.025, 8.296, 10.741], [10.091, 1.973, 8.523], [8.981, 7.511, 9.881], [4.22, 4.046, 9.466], [7.318, 10.379, 5.467], [6.754, 1.078, 9.649], [2.868, 4.142, 10.305], [6.046, 9.532, 11.799], [7.854, 5.862, 6.182], [1.434, 7.113, 6.165], [0.529, 4.845, 12.572], [2.7, 8.336, 9.9], [1.994, 0.681, 5.899], [9.397, 4.352, 7.553], [8.816, 6.694, 14.522], [3.024, 7.218, 11.018], [2.531, 1.622, 11.827], [9.135, 5.083, 14.868], [4.672, 7.418, 11.203], [5.011, 2.874, 6.264], [5.503, 6.865, 5.964], [4.252, 7.87, 5.972], [9.399, 8.976, 10.254], [9.073, 7.481, 15.892], [1.336, 1.277, 10.684], [9.069, 6.907, 8.277], [4.816, 9.271, 5.256], [10.006, 7.11, 13.426], [2.776, 5.697, 10.614], [7.119, 2.083, 10.846], [2.5, 8.381, 8.32], [2.096, 2.129, 6.655], [8.59, 2.023, 6.457], [0.364, 6.405, 12.202], [5.71, 4.23, 5.683], [5.738, 3.947, 8.947], [8.155, 3.738, 14.664], [9.36, 2.682, 14.209], [5.29, 0.355, 12.429], [3.114, 3.102, 11.532], [1.685, 7.072, 7.784], [0.053, 6.23, 6.046], [9.991, 10.393, 6.173], [1.025, 9.971, 6.398], [1.986, 4.561, 15.051], [6.66, 10.376, 8.634], [6.28, 5.552, 6.47], [3.852, 8.416, 7.438], [5.303, 1.534, 5.382], [3.381, 3.003, 6.23], [5.571, 2.79, 7.809], [1.128, 8.597, 5.57], [1.764, 7.336, 12.101], [5.718, 0.02, 5.829], [2.946, 6.941, 5.479], [6.968, 3.936, 13.689], [7.94, 9.548, 18.369], [6.437, 9.255, 21.924], [4.769, 5.756, 20.008], [1.225, 5.363, 20.174], [6.434, 4.008, 21.926], [6.262, 0.414, 18.094], [8.187, 3.682, 23.737], [8.187, 8.933, 23.737], [4.685, 5.122, 22.219], [4.85, 9.364, 16.31], [1.342, 8.839, 16.339], [10.124, 1.246, 19.496], [9.936, 9.256, 21.921], [1.193, 1.24, 23.684], [8.185, 10.371, 22.211], [9.552, 1.48, 15.925], [2.892, 1.367, 19.654], [8.208, 4.01, 18.013], [9.939, 1.281, 21.73], [4.687, 1.24, 23.684], [2.933, 4.009, 21.926], [2.98, 5.656, 17.665], [8.045, 10.331, 16.37], [4.687, 10.37, 22.212], [9.446, 2.196, 17.882], [1.184, 3.68, 23.744], [8.547, 7.788, 19.251], [9.839, 5.121, 17.976], [6.436, 6.532, 21.734], [2.935, 7.786, 23.316], [8.168, 5.307, 20.079], [2.935, 2.533, 23.311], [0.88, 3.421, 14.06], [9.936, 2.535, 23.312], [6.786, 5.483, 17.769], [1.527, 9.238, 18.276], [1.181, 8.933, 23.738], [1.186, 5.12, 22.219], [9.969, 6.308, 19.586], [0.919, 2.208, 15.818], [2.938, 1.286, 21.724], [8.202, 0.187, 19.999], [2.888, 6.392, 19.43], [4.682, 3.68, 23.74], [6.597, 6.536, 19.483], [5.854, 0.482, 15.958], [9.939, 4.005, 21.925], [8.179, 1.243, 23.681], [1.25, 2.421, 19.333], [1.192, 6.492, 23.688], [1.185, 10.372, 22.211], [6.244, 8.245, 18.418], [2.94, 6.536, 21.732], [2.934, 9.26, 21.929], [9.935, 6.532, 21.734], [8.188, 6.492, 23.69], [7.345, 6.826, 13.945], [6.071, 1.62, 19.674], [6.434, 1.282, 21.725], [4.687, 8.93, 23.737], [6.437, 7.784, 23.316], [7.845, 3.063, 16.129], [7.512, 2.892, 19.44], [9.936, 7.788, 23.313], [4.625, 0.084, 20.144], [2.85, 0.301, 17.949], [6.434, 2.535, 23.309], [8.188, 5.122, 22.217], [4.686, 6.489, 23.694], [1.188, 10.428, 20.075], [4.404, 2.607, 19.234], [5.422, 0.195, 13.996], [2.584, 0.244, 15.31], [4.474, 1.783, 16.079], [7.674, 5.222, 11.919], [2.95, 3.379, 17.026], [9.846, 6.437, 10.864], [6.014, 7.173, 16.067], [1.727, 1.73, 13.215], [4.652, 9.508, 18.36], [10.044, 10.117, 18.037], [0.865, 7.406, 18.698], [9.808, 0.128, 12.066], [10.145, 0.059, 14.638], [1.002, 6.312, 16.391], [9.928, 9.172, 15.91], [3.236, 8.298, 18.946]]}, "structure_after_r2SCAN": {"cell_angstrom": [10.5, 10.5, 29.0], "elements": "O Si O Si O O O O O O Si O Si O O O O Si O Si O O O Si O O Si O O O O Si Si Si O O Si O Si O O O O O O O Si Si Si O Si O Si Si O Si O O O O Si O Si Si O O O O O O Si O O Hf O O O O O O O Hf O O Hf O O Hf Hf Hf Hf O O O O O Hf O O O O O Hf O Hf Hf Hf O Hf O Hf Hf O O O Hf O Hf Hf O O O O Hf O O O O O O Hf O O Hf O O Hf O O Hf Hf O O O O Sr O Sr Sr O Sr O Mg O O Sr O Sr Mg O", "tags": "1000110001011011010110111001100111110001110011100010011110000100000001001121121222111222111222112121122121211221121121122122122221122211211222111111111111111111", "positions_angstrom": [[1.422, 3.738, 9.682], [8.499, 0.38, 6.479], [6.005, 5.307, 8.071], [9.253, 5.872, 7.014], [6.003, 1.766, 11.919], [6.778, 3.625, 10.143], [2.183, 1.842, 8.26], [8.112, 10.235, 7.922], [0.698, 2.908, 6.339], [6.066, 9.018, 9.302], [9.8, 2.844, 7.186], [7.379, 7.294, 10.573], [1.034, 2.184, 9.327], [5.594, 0.103, 7.453], [3.721, 0.511, 11.927], [8.616, 2.112, 11.344], [1.512, 9.627, 7.928], [6.058, 8.31, 10.749], [10.091, 1.973, 8.523], [8.994, 7.547, 9.872], [4.229, 4.05, 9.478], [7.318, 10.379, 5.467], [6.752, 1.09, 9.634], [2.873, 4.162, 10.311], [6.09, 9.569, 11.777], [7.854, 5.862, 6.182], [1.434, 7.113, 6.165], [0.503, 4.909, 12.577], [2.714, 8.336, 9.894], [1.994, 0.681, 5.899], [9.397, 4.352, 7.553], [8.771, 6.852, 14.459], [3.054, 7.239, 11.028], [2.549, 1.643, 11.836], [9.076, 5.25, 14.831], [4.692, 7.457, 11.218], [5.011, 2.874, 6.264], [5.503, 6.865, 5.964], [4.252, 7.87, 5.972], [9.368, 9.024, 10.232], [8.976, 7.626, 15.845], [1.353, 1.3, 10.69], [9.069, 6.907, 8.277], [4.816, 9.271, 5.256], [10.022, 7.232, 13.403], [2.802, 5.718, 10.621], [7.143, 2.1, 10.818], [2.5, 8.381, 8.32], [2.096, 2.129, 6.655], [8.59, 2.023, 6.457], [0.382, 6.472, 12.214], [5.71, 4.23, 5.683], [5.738, 3.947, 8.947], [8.134, 3.887, 14.663], [9.349, 2.845, 14.206], [5.325, 0.386, 12.411], [3.101, 3.14, 11.553], [1.685, 7.072, 7.784], [0.053, 6.23, 6.046], [9.991, 10.393, 6.173], [1.025, 9.971, 6.398], [1.968, 4.631, 15.027], [6.66, 10.376, 8.634], [6.28, 5.552, 6.47], [3.852, 8.416, 7.438], [5.303, 1.534, 5.382], [3.381, 3.003, 6.23], [5.571, 2.79, 7.809], [1.128, 8.597, 5.57], [1.81, 7.367, 12.123], [5.718, 0.02, 5.829], [2.946, 6.941, 5.479], [6.947, 4.054, 13.676], [7.847, 9.593, 18.363], [6.338, 9.302, 21.914], [4.674, 5.81, 19.986], [1.122, 5.41, 20.16], [6.335, 4.056, 21.916], [6.166, 0.434, 18.086], [8.088, 3.73, 23.726], [8.087, 8.981, 23.727], [4.585, 5.17, 22.209], [4.763, 9.402, 16.259], [1.256, 8.898, 16.34], [10.03, 1.3, 19.489], [9.836, 9.304, 21.911], [1.094, 1.287, 23.674], [8.086, 10.419, 22.201], [9.472, 1.612, 15.916], [2.809, 1.413, 19.647], [8.129, 4.087, 18.048], [9.839, 1.329, 21.72], [4.588, 1.287, 23.673], [2.834, 4.057, 21.916], [2.871, 5.704, 17.661], [7.967, 10.464, 16.357], [4.588, 10.418, 22.202], [9.383, 2.274, 17.869], [1.084, 3.728, 23.734], [8.439, 7.844, 19.262], [9.752, 5.203, 17.952], [6.337, 6.58, 21.724], [2.836, 7.834, 23.306], [8.075, 5.337, 20.039], [2.836, 2.581, 23.301], [0.9, 3.449, 14.057], [9.837, 2.583, 23.302], [6.693, 5.531, 17.748], [1.444, 9.289, 18.282], [1.082, 8.981, 23.728], [1.086, 5.168, 22.209], [9.878, 6.367, 19.585], [0.873, 2.282, 15.806], [2.839, 1.334, 21.714], [8.091, 0.22, 19.989], [2.785, 6.441, 19.426], [4.582, 3.728, 23.73], [6.498, 6.587, 19.462], [5.803, 0.507, 15.952], [9.84, 4.053, 21.915], [8.079, 1.291, 23.671], [1.155, 2.456, 19.351], [1.093, 6.54, 23.678], [1.085, 10.42, 22.201], [6.148, 8.274, 18.369], [2.841, 6.584, 21.722], [2.835, 9.308, 21.919], [9.836, 6.579, 21.724], [8.088, 6.539, 23.68], [7.33, 6.98, 13.816], [5.99, 1.645, 19.67], [6.335, 1.33, 21.715], [4.588, 8.977, 23.727], [6.337, 7.831, 23.306], [7.819, 3.213, 16.122], [7.447, 2.896, 19.437], [9.837, 7.836, 23.303], [4.526, 0.128, 20.129], [2.766, 0.351, 17.927], [6.334, 2.582, 23.299], [8.088, 5.169, 22.206], [4.587, 6.537, 23.684], [1.093, 10.469, 20.059], [4.324, 2.641, 19.22], [5.476, 0.223, 13.969], [2.527, 0.267, 15.341], [4.427, 1.81, 16.029], [7.789, 5.209, 11.88], [2.938, 3.43, 17.013], [9.903, 6.511, 10.849], [5.943, 7.221, 16.009], [1.755, 1.738, 13.229], [4.558, 9.55, 18.335], [9.945, 10.17, 18.03], [0.766, 7.464, 18.695], [9.752, 0.129, 12.102], [10.062, 0.172, 14.632], [0.89, 6.364, 16.386], [9.847, 9.305, 15.943], [3.147, 8.348, 18.942]]}, "run_times": ["melt and quench of 2 cells with the learned potential PET-MAD, 64 runs (160 atoms): 2,063 to 6,401 s each on 4 vCPUs (AMD EPYC, Intel Xeon).", "r²SCAN relaxation, 127 runs (160 atoms): 87 to 799 s each on 16 vCPUs (AMD EPYC, Intel Xeon).", "HSE06 single point, 4 runs (160 atoms): 402 to 529 s each on 16 vCPUs (AMD EPYC)."]}